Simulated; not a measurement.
{"formula": "C18H20Cu2I2N2O4S2", "space_group": "P-1", "property": "electric field gradients and quadrupole couplings", "method": {"name": "r²SCAN+rVV10", "program": "dft", "known_error": "In our tests on 74 crystals, 83 quadrupole couplings of various elements lay typically 10% from the measured ones, and within 25% four times in five, though small ones can be far off."}, "notes": ["The gradients are for atoms at rest. Vzz is the tensor's principal value of largest size. A coupling is the size of eQVzz/h, for the isotope's tabulated quadrupole moment Q (Stone, IAEA, INDC(NDS)-0833, 2021). A site's number counts its element's sites in the structure's order.", "Spin–orbit coupling is left out, which can move the gradients at and beside I. In our tests it moved some heavy elements' by next to nothing, and Bi's in Bi₂Se₃ by over half.", "Our tests had no ²H, and no ¹⁴N in a molecule. Where water or a CH₃, NH₃ or NH₄ group turns, a measured coupling is an average, and can be far smaller.", "The remaining notes are on the crystal's structure and ground state.", "r²SCAN binds monovalent Cu in halides too weakly against divalent Cu and the metal, by 0.3 to 0.5 eV for each Cu atom in our tests against measurement. So it makes the real CuCl, CuBr and CuI unstable, and halides with less Cu too stable.", "r²SCAN+rVV10 puts Cu's and Ag's filled d levels too high, so such a compound's gap is typically 0.6 to 1.1 eV too narrow, and can close."], "caution": "Some of these results are doubtful; see the notes after them.", "structure": {"cell": {"a": 4.367, "b": 10.336, "c": 12.104, "alpha": 98.96, "beta": 92.94, "gamma": 95.49}, "sites": [["N", "2i", 0.0516, 0.3245, 0.0971], ["H", "2i", 0.1586, 0.5042, 0.8637], ["H", "2i", 0.0889, 0.4622, 0.317], ["H", "2i", 0.103, 0.7005, 0.2973], ["H", "2i", 0.1449, 0.7227, 0.5289], ["H", "2i", 0.2064, 0.5128, 0.0796], ["H", "2i", 0.2583, 0.5582, 0.5109], ["H", "2i", 0.3972, 0.0413, 0.8607], ["H", "2i", 0.4325, 0.6878, 0.2197], ["H", "2i", 0.4475, 0.4528, 0.2572], ["H", "2i", 0.4872, 0.6899, 0.5991], ["Cu", "2i", 0.3467, 0.0788, 0.5636], ["C", "2i", 0.092, 0.8989, 0.9279], ["C", "2i", 0.0738, 0.4648, 0.1387], ["C", "2i", 0.127, 0.124, 0.9956], ["C", "2i", 0.1458, 0.7695, 0.8636], ["C", "2i", 0.2268, 0.0239, 0.9204], ["C", "2i", 0.2234, 0.2677, 0.0127], ["C", "2i", 0.2351, 0.5005, 0.2561], ["C", "2i", 0.3089, 0.649, 0.2858], ["C", "2i", 0.3377, 0.663, 0.5225], ["O", "2i", 0.328, 0.7455, 0.7929], ["O", "2i", 0.4151, 0.3266, 0.9644], ["S", "2i", 0.4304, 0.3009, 0.5903], ["I", "2i", 0.1669, 0.0104, 0.3474]], "relaxed_in": "r²SCAN+rVV10", "starting_structure": "a measured one from the Crystallography Open Database"}, "values": {"sites": {"N": {"Vzz_1e21_V_per_m2": -6.62, "asymmetry": 0.12, "isotope": "14N", "quadrupole_coupling_size_MHz": 3.27, "highest_NQR_line_MHz": 2.55}, "H1": {"Vzz_1e21_V_per_m2": 2.68, "asymmetry": 0.07, "isotope": "2H", "quadrupole_coupling_size_MHz": 0.185, "highest_NQR_line_MHz": 0.142}, "H2": {"Vzz_1e21_V_per_m2": 2.73, "asymmetry": 0.03, "isotope": "2H", "quadrupole_coupling_size_MHz": 0.189, "highest_NQR_line_MHz": 0.143}, "H3": {"Vzz_1e21_V_per_m2": 2.73, "asymmetry": 0.04, "isotope": "2H", "quadrupole_coupling_size_MHz": 0.189, "highest_NQR_line_MHz": 0.143}, "H4": {"Vzz_1e21_V_per_m2": 2.79, "asymmetry": 0.04, "isotope": "2H", "quadrupole_coupling_size_MHz": 0.192, "highest_NQR_line_MHz": 0.146}, "H5": {"Vzz_1e21_V_per_m2": 2.61, "asymmetry": 0.07, "isotope": "2H", "quadrupole_coupling_size_MHz": 0.18, "highest_NQR_line_MHz": 0.138}, "H6": {"Vzz_1e21_V_per_m2": 2.8, "asymmetry": 0.04, "isotope": "2H", "quadrupole_coupling_size_MHz": 0.193, "highest_NQR_line_MHz": 0.147}, "H7": {"Vzz_1e21_V_per_m2": 2.78, "asymmetry": 0.03, "isotope": "2H", "quadrupole_coupling_size_MHz": 0.192, "highest_NQR_line_MHz": 0.145}, "H8": {"Vzz_1e21_V_per_m2": 2.63, "asymmetry": 0.04, "isotope": "2H", "quadrupole_coupling_size_MHz": 0.182, "highest_NQR_line_MHz": 0.138}, "H9": {"Vzz_1e21_V_per_m2": 2.66, "asymmetry": 0.02, "isotope": "2H", "quadrupole_coupling_size_MHz": 0.184, "highest_NQR_line_MHz": 0.139}, "H10": {"Vzz_1e21_V_per_m2": 2.77, "asymmetry": 0.04, "isotope": "2H", "quadrupole_coupling_size_MHz": 0.192, "highest_NQR_line_MHz": 0.146}, "Cu": {"Vzz_1e21_V_per_m2": -3.77, "asymmetry": 0.41, "Vzz_axis": "towards a neighbouring S", "isotope": "63Cu", "quadrupole_coupling_size_MHz": 20.1, "highest_NQR_line_MHz": 10.3}, "C1": {"Vzz_1e21_V_per_m2": 2.59, "asymmetry": 0.41}, "C2": {"Vzz_1e21_V_per_m2": 3.58, "asymmetry": 0.32}, "C3": {"Vzz_1e21_V_per_m2": 2.5, "asymmetry": 0.44}, "C4": {"Vzz_1e21_V_per_m2": 3.34, "asymmetry": 0.66}, "C5": {"Vzz_1e21_V_per_m2": 3.46, "asymmetry": 0.16}, "C6": {"Vzz_1e21_V_per_m2": 3.42, "asymmetry": 0.61}, "C7": {"Vzz_1e21_V_per_m2": -1.0, "asymmetry": 0.86}, "C8": {"Vzz_1e21_V_per_m2": 2.65, "asymmetry": 0.32}, "C9": {"Vzz_1e21_V_per_m2": 2.78, "asymmetry": 0.11}, "O1": {"Vzz_1e21_V_per_m2": -15.9, "asymmetry": 0.1, "isotope": "17O", "quadrupole_coupling_size_MHz": 9.86, "highest_NQR_line_MHz": 2.95}, "O2": {"Vzz_1e21_V_per_m2": -15.6, "asymmetry": 0.03, "isotope": "17O", "quadrupole_coupling_size_MHz": 9.64, "highest_NQR_line_MHz": 2.89}, "S": {"Vzz_1e21_V_per_m2": -21.8, "asymmetry": 0.66, "isotope": "33S", "quadrupole_coupling_size_MHz": 36.7, "highest_NQR_line_MHz": 19.6}, "I": {"Vzz_1e21_V_per_m2": 24.0, "asymmetry": 0.99, "isotope": "127I", "quadrupole_coupling_size_MHz": 400, "highest_NQR_line_MHz": 106}}}, "ground_state": {"method": "r²SCAN+rVV10", "program": "dft", "energy_above_hull_meV_per_atom": 184, "magnetic_order": "none"}, "notes_on_the_results": {"notes": ["By Löwdin's projections, Cu's d orbitals hold 9.87 electrons, and dxy + dx²−y² − (dxz + dyz)/2 − dz² is 0.00, with z along the axis of Vzz. These counts move charge from anions to cations, so they compare only between sites with like neighbours, and to about 0.03 electron. A positive imbalance makes Vzz more positive, but uneven p orbitals, which aren't counted, often outweigh it.", "Where the asymmetry is near 1, Vzz's sign and axis say little."]}, "run_times": {"this_property": ["r²SCAN+rVV10 single point with electric field gradients (50 atoms, 84 k-points): 37 s on 16 vCPUs (AMD EPYC).", "r²SCAN+rVV10 single point (50 atoms, 84 k-points): 47 s on 16 vCPUs (AMD EPYC).", "Together these used 22 vCPU-minutes."]}}